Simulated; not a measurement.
{"guest": "Zr", "face": "Mo(321)", "about": "Zr in place of Mo, from the face inwards. That bears on whether it gathers at the face of a growing film of Mo, or is buried in it. The face was cut from the crystal with a = 3.15 Å. It has narrow (110) terraces, between close-packed steps.", "method": "Plane-wave PAW DFT in VASP 6.6.1, with its usual datasets at 450 eV. rev-vdW-DF2 made the structures, from the proposals of the learned potential PET-MAD. RPBE, BEEF-vdW and r²SCAN+rVV10 are single points on those, with all lengths scaled to each one's own lattice. The face is an ideal one, in a small cell with no other defect, and energies are electronic unless they say otherwise. The slab is Mo39, 9.9 Å thick with its lowest 12 atoms held, in a cell of 0.56 nm² by 23.6 Å. Its k-mesh is 3×3 for structures and 4×5 shifted for energies, which are extrapolated from a Gaussian smearing of 0.2 eV, and have a dipole correction. The slab's runs have no spin, and each state was tested for a magnet from one start in rev-vdW-DF2. Against rev-vdW-DF2's, lengths are +0.9% in RPBE, +0.6% in BEEF-vdW, +0.0% in r²SCAN+rVV10. The guest is counted from solid Zr, and the atom that it replaces from solid Mo.", "search": "One Mo atom was replaced in each of 4 of its planes. At each site, PET-MAD relaxed 32 starts up to 1.5 Å off the site, and DFT the lowest one or two that stayed within 2.4 Å of it and left the other atoms on theirs. Any structure in which whole planes of the film had slid was set aside, even if lower, since these values are for the unfaulted film. The guest may be lower between the atoms, on top of the face, or where a neighbour has filled the site, none of which is sought here, and nor is any barrier.", "known_errors": ["Our check against measurements, mostly quoted ones, had only lone atoms in pure metals, with no halogen and only two on a lattice site. It added the interstitials' zero-point energies. For the deepest H's energy against the enthalpy of solution in the bulk, in 14 cases (H), rev-vdW-DF2 was off by a mean 0.11 eV (24% of their mean size), and by 21% in the changes between them, which met our mark. The first figure is 42% in RPBE, 52% in BEEF-vdW and 23% in r²SCAN+rVV10. For the face's state against the deepest, beside the enthalpy of segregation, in 15 cases (C, S, Si and H), rev-vdW-DF2 was off by a mean 0.29 eV (23% of their mean size), and by 56% in the changes between them, which missed our mark. The first figure is 25% in RPBE, 25% in BEEF-vdW and 30% in r²SCAN+rVV10. Those on a lattice site were off by 0.70 eV (50%) and 0.75 eV (79%), against measurements that we had marked beforehand as weak.", "In random samples, the differences between a case's states and tops moved by a mean 0.01 eV (1% of their mean size) and at most 0.10 eV, in 174 cases, with two more k-points each way in rev-vdW-DF2. Lone atoms' formation energies then moved by a mean 0.01 eV (1% of their mean size) and at most 0.14 eV, in 171 cases. The Bader charges' grid wasn't tested.", "Our DFT code, a second code with its own datasets, differed on the energies between states and tops by a mean 0.02 eV (1% of their mean size) and at most 0.14 eV, in 122 cases, and in r²SCAN+rVV10 by a mean 0.02 eV (1% of their mean size) and at most 0.15 eV, in 122 cases. It didn't repeat the formation energies.", "On lattice sites, a larger slab moved those differences in rev-vdW-DF2 by a mean 0.11 eV (13% of their mean size) and at most 0.53 eV, in 18 cases, and the formation energies by a mean 0.09 eV (5% of their mean size) and at most 0.59 eV, in 20 cases.", "Between the atoms, a larger slab moved those differences in rev-vdW-DF2 by a mean 0.08 eV (4% of their mean size) and at most 0.37 eV, in 9 cases, and the formation energies by a mean 0.05 eV (4% of their mean size) and at most 0.20 eV, in 9 cases.", "With three times the starts, on the same potential, 1 of 119 states and 1 of 15 tops were new or over 0.05 eV lower."], "sites": [{"site_under_the_outermost_atoms_Å": 0.0, "the_guest_lies": "in the site", "formation_energy_eV": {"rev-vdW-DF2": -1.12, "RPBE": -0.98, "BEEF-vdW": -1.01, "r²SCAN+rVV10": -1.15, "range": "0.17 eV, 16% of their mean size", "signs": "agree"}, "energy_over_that_at_4.0_Å_eV": {"rev-vdW-DF2": -0.91, "RPBE": -0.83, "BEEF-vdW": -0.82, "r²SCAN+rVV10": -0.99, "range": "0.17 eV, 19% of their mean size", "signs": "agree"}, "in_rev-vdW-DF2": {"move_off_the_site_Å": 0.32, "height_over_the_clean_face's_outermost_atoms_Å": 0.31, "nearest_neighbours_Å": {"Mo": [2.77, 2.81, 2.83, 2.83, 2.88, 3.15, 3.22, 3.24]}, "bader_charge_e": 0.8, "largest_move_of_a_film_atom_Å": 0.05, "it_and_its_neighbours_Å": "Zr 0.00 0.00 0.31; Mo -2.75 -0.07 0.00; Mo 0.97 1.93 -1.48; Mo 2.81 -0.08 -0.02; Mo -0.85 -0.53 -2.34; Mo 0.93 -2.52 -0.74; Mo -1.78 1.89 -1.47; Mo -1.80 -2.46 -0.73; Mo 1.85 -0.52 -2.30"}}, {"site_under_the_outermost_atoms_Å": 0.7, "the_guest_lies": "in the site", "formation_energy_eV": {"rev-vdW-DF2": -1.06, "RPBE": -0.95, "BEEF-vdW": -0.98, "r²SCAN+rVV10": -1.09, "range": "0.14 eV, 14% of their mean size", "signs": "agree"}, "energy_over_that_at_4.0_Å_eV": {"rev-vdW-DF2": -0.85, "RPBE": -0.8, "BEEF-vdW": -0.79, "r²SCAN+rVV10": -0.93, "range": "0.14 eV, 17% of their mean size", "signs": "agree"}, "in_rev-vdW-DF2": {"move_off_the_site_Å": 0.35, "height_over_the_clean_face's_outermost_atoms_Å": -0.4, "nearest_neighbours_Å": {"Mo": [2.78, 2.8, 2.81, 2.82, 2.91, 2.97, 3.13, 3.15, 3.27, 3.33]}, "bader_charge_e": 0.98, "largest_move_of_a_film_atom_Å": 0.14, "it_and_its_neighbours_Å": "Zr 0.00 0.00 -0.40; Mo 0.96 -2.36 -1.51; Mo -0.88 2.63 0.03; Mo -2.79 0.10 -0.75; Mo 2.80 0.11 -0.74; Mo -0.85 -0.39 -3.15; Mo 0.97 2.04 -2.32; Mo -1.80 -2.32 -1.49; Mo 1.85 2.52 0.00; Mo -1.72 2.03 -2.30; Mo 1.87 -0.37 -3.13"}}, {"site_under_the_outermost_atoms_Å": 2.3, "the_guest_lies": "in the site", "formation_energy_eV": {"rev-vdW-DF2": -0.18, "RPBE": -0.11, "BEEF-vdW": -0.17, "r²SCAN+rVV10": -0.14, "range": "0.07 eV, 47% of their mean size", "signs": "agree"}, "energy_over_that_at_4.0_Å_eV": {"rev-vdW-DF2": 0.03, "RPBE": 0.04, "BEEF-vdW": 0.03, "r²SCAN+rVV10": 0.02, "range": "0.02 eV, of values near zero", "signs": "too near zero to tell"}, "in_rev-vdW-DF2": {"move_off_the_site_Å": 0.02, "height_over_the_clean_face's_outermost_atoms_Å": -2.31, "nearest_neighbours_Å": {"Mo": [2.68, 2.77, 2.77, 2.77, 2.77, 2.77, 2.77, 2.79, 3.04, 3.09, 3.13, 3.16, 3.17, 3.18]}, "bader_charge_e": 1.08, "largest_move_of_a_film_atom_Å": 0.21, "it_and_its_neighbours_Å": "Zr 0.00 0.00 -2.31; Mo 1.04 0.47 0.12; Mo -0.96 2.43 -1.41; Mo 0.93 1.96 -4.02; Mo 2.77 -0.02 -2.32; Mo -1.01 -2.01 -0.69; Mo 0.93 -2.47 -3.15; Mo -2.77 -0.01 -2.30; Mo -0.94 -0.51 -4.88; Mo -1.91 0.43 0.02; Mo 1.76 -1.97 -0.70; Mo 1.81 2.39 -1.41; Mo -1.81 -2.45 -3.13; Mo -1.83 1.96 -4.00; Mo 1.82 -0.50 -4.86"}}, {"site_under_the_outermost_atoms_Å": 4.0, "the_guest_lies": "in the site", "formation_energy_eV": {"rev-vdW-DF2": -0.21, "RPBE": -0.15, "BEEF-vdW": -0.19, "r²SCAN+rVV10": -0.16, "range": "0.06 eV, 34% of their mean size", "signs": "agree"}, "in_rev-vdW-DF2": {"move_off_the_site_Å": 0.02, "height_over_the_clean_face's_outermost_atoms_Å": -3.98, "nearest_neighbours_Å": {"Mo": [2.76, 2.76, 2.77, 2.77, 2.77, 2.78, 2.82, 2.82, 3.16, 3.17, 3.18, 3.19, 3.19, 3.2]}, "bader_charge_e": 1.04, "largest_move_of_a_film_atom_Å": 0.1, "it_and_its_neighbours_Å": "Zr 0.00 0.00 -3.98; Mo 0.89 1.96 -5.71; Mo -0.91 2.46 -3.11; Mo -0.91 -1.97 -2.26; Mo -2.77 0.00 -3.98; Mo 0.91 -2.47 -4.86; Mo 2.78 0.00 -3.97; Mo 0.90 0.50 -1.36; Mo -0.96 -0.50 -6.59; Mo 1.84 2.43 -3.12; Mo -1.84 -2.44 -4.84; Mo 1.84 -1.96 -2.28; Mo -1.86 1.94 -5.69; Mo 1.79 -0.50 -6.57; Mo -1.84 0.49 -1.41"}}], "doubts": ["Some of these results are doubtful; see the notes after them."], "notes_on_the_results": {"doubts": ["The state at 2.3 Å may be a magnet, as its test with spin gave no usable energy."]}, "run_times": ["rev-vdW-DF2 single points on a crystal at several volumes in VASP, 2 runs (1 to 2 atoms): 289 to 353 s each on 16 vCPUs (AMD EPYC, Intel Xeon).", "RPBE single points on a crystal at several volumes in VASP, 2 runs (1 to 2 atoms): 25 to 52 s each on 16 vCPUs (AMD EPYC, Intel Xeon).", "BEEF-vdW single points on a crystal at several volumes in VASP, 2 runs (1 to 2 atoms): 356 to 420 s each on 16 vCPUs (AMD EPYC, Intel Xeon).", "r²SCAN+rVV10 single points on a crystal at several volumes in VASP, 2 runs (1 to 2 atoms): 94 to 272 s each on 16 vCPUs (AMD EPYC).", "a search with the learned potential PET-MAD, 5 runs (39 atoms): 35 to 47 s each on 16 vCPUs (AMD EPYC, Intel Xeon).", "rev-vdW-DF2 relaxation of a slab in VASP, with the learned potential PET-MAD choosing the steps, 6 runs (39 atoms): 520 to 893 s each on 16 vCPUs (AMD EPYC, Intel Xeon).", "rev-vdW-DF2 single point on a slab in VASP, with Bader's charges by critic2, 5 runs (39 atoms): 479 to 618 s each on 16 vCPUs (Intel Xeon).", "RPBE, BEEF-vdW and r²SCAN+rVV10 single points on a slab in VASP, 5 runs (39 atoms): 1,787 to 3,189 s each on 16 vCPUs (AMD EPYC, Intel Xeon).", "rev-vdW-DF2 test for spin in VASP, 5 runs (39 atoms): 1,044 to 5,263 s each on 16 vCPUs (AMD EPYC, Intel Xeon)."]}